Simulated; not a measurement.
{"formula": "K3NbTe4", "space_group": "I-43m", "property": "electric field gradients and quadrupole couplings", "method": {"name": "r²SCAN+rVV10", "program": "dft", "known_error": "In our tests on 74 crystals, 83 quadrupole couplings of various elements lay typically 10% from the measured ones, and within 25% four times in five, though small ones can be far off."}, "notes": ["The gradients are for atoms at rest. Vzz is the tensor's principal value of largest size. A coupling is the size of eQVzz/h, for the isotope's tabulated quadrupole moment Q (Stone, IAEA, INDC(NDS)-0833, 2021).", "Spin–orbit coupling is left out, which can move the gradients at and beside Te. In our tests it moved some heavy elements' by next to nothing, and Bi's in Bi₂Se₃ by over half.", "The remaining notes are on the crystal's structure and ground state.", "Without spin–orbit coupling, a narrow gap in r²SCAN+rVV10 of a compound of Sb, Te, Hg or Tl can be too wide as well as too narrow.", "With spin–orbit coupling a gap in r²SCAN+rVV10 is usually too narrow, so it needn't be nearer the real one than the gap without."], "caution": "The crystal's structure or ground state is in some doubt; see the notes after the results.", "structure": {"cell": {"a": 8.455}, "sites": [["K", "6b", 0, 0.5, 0.5], ["Nb", "2a", 0, 0, 0], ["Te", "8c", 0.1798, 0.1798, 0.1798]], "relaxed_in": "r²SCAN+rVV10", "starting_structure": "a calculated one, made by putting other elements into a structure from the Materials Project or the Crystallography Open Database and relaxing it with the learned potential PET-OMat"}, "values": {"sites": {"K": {"Vzz_1e21_V_per_m2": -1.99, "asymmetry": 0.0, "Vzz_axis": "along ⟨100⟩", "isotope": "39K", "quadrupole_coupling_size_MHz": 2.9, "highest_NQR_line_MHz": 1.45}, "Nb": {"Vzz_1e21_V_per_m2": 0.0}, "Te": {"Vzz_1e21_V_per_m2": 3.94, "asymmetry": 0.0}}}, "ground_state": {"method": "r²SCAN+rVV10", "program": "dft", "energy_above_hull_meV_per_atom": 20, "magnetic_order": "none"}, "notes_on_the_results": {"notes": ["Among the atoms of K, Vzz lies along 3 different directions.", "The remaining notes are on the crystal's structure and ground state.", "The crystal lies 20 meV per atom above another structure of this formula, one built by analogy with a form of K₃NbS₄, in space group Pnma."]}, "run_times": {"this_property": ["r²SCAN+rVV10 single point with electric field gradients (8 atoms, 5×5×5 k-mesh): 15 s on 4 vCPUs (Intel Xeon)."]}}